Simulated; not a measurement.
{"material": "amorphous Hf₅₅Zr₄₅ oxide", "family": "amorphous high-κ oxides", "design": {"base": "Hf", "second": "Zr", "second_percent": 45, "third": null, "third_percent": 0, "fourth": null, "fourth_percent": 0, "nitrogen": 0}, "nominal_atomic_percent": {"Hf": 18.33, "O": 66.67, "Zr": 15.0}, "method": "One cell of this glass, which learned potentials quenched from the melt and DFT then relaxed. One cell's values scatter about the glass's. Springs kept the hot anions from pairing. So fast a quench leaves more disorder than a real glass has, and the composition may really crystallise or unmix. VASP then calculated the cells in r²SCAN+rVV10 at one k-point, without spin. A cell counts as relaxed if no force is over 0.15 eV/Å. A learned potential proposes how the ions follow a strain or a field, and directions in which it slides are pinned. That can leave one cell's modulus a fifth too high. The moduli are Voigt's averages, an upper bound. Neighbours are counted within 1.32 times the cation's usual distance to its three nearest anions, and their means are over the cations. The mean bond length averages each kind of bond's median. The formation energy is from the elements' crystals and molecules, whose runs had their own cutoff and k-meshes, with no correction. The electrons' responses are plain r²SCAN's. The spectrum is of independent electrons on a finer mesh, with the empty bands raised by HSE06's shift. Tauc's line is fitted where α is 30,000 to 200,000 per cm, and no gap is given where it ends well below the cells' lowest transitions. The index is at 633 nm, from ε∞ in a finite field, with that spectrum's dispersion.", "check_against_measurements": {"summary": "Against measurements on dense films and bulk glasses of oxides and oxynitrides, this method's mean error, and its root-mean-square error in a change, were: density 1% low and 5% (45 cases); Young's modulus 18% low and 21% (29 cases); index 1% high and 3% (34 cases); dielectric constant κ 3% low and 37% (76 cases); Tauc gap 13% low and 23% (31 cases, and 1 with no value). Over amorphous materials of all sorts, they were 1% high and 2% for 50 bond lengths, and 1% high and 13% for 53 coordination numbers. No formation energy or thermal conductivity was compared.", "properties": {"density": {"bar": "met", "least_change_taken_as_resolved": "12%"}, "Young's modulus": {"bar": "missed, with an error in a change of 21% (23% among films), against a bar of 11% and 64% for predicting no change", "least_change_taken_as_resolved": "26%"}, "refractive index": {"bar": "missed, with an error in a change of 4.1% among films, against a bar of 3.5% and 19% for predicting no change", "least_change_taken_as_resolved": "7%"}, "dielectric constant κ": {"bar": "missed, with an error in a change of 37% (45% among films), against a bar of 15% and 90% for predicting no change", "least_change_taken_as_resolved": "57%"}, "Tauc gap": {"bar": "missed, with an error in a change of 23%, against a bar of 9% and 39% for predicting no change", "least_change_taken_as_resolved": "26%"}, "mean bond length": {"bar": "missed, with an error in a change of 2.7% among films, against a bar of 2% and 22% for predicting no change", "least_change_taken_as_resolved": "4%"}, "mean coordination number": {"bar": "missed, with an error in a change of 13% (15% among films), against a bar of 10% and 69% for predicting no change", "least_change_taken_as_resolved": "17%"}}}, "known_limit": "In the comparison with measurements, five of nine films with much La or Zr had a calculated κ of 1.6 to 1.8 times the measured one, though two of LaLuO₃ had a third too little. So a rise in κ that comes from adding either may not be real.", "atoms_in_the_cell": {"Hf": 18, "O": 66, "Zr": 15}, "density_g_per_cm3": 7.482, "youngs_modulus_gpa": 145.416, "mean_coordination": 6.364, "mean_bond_length_angstrom": 2.103, "formation_energy_ev_per_atom": -3.691, "bulk_modulus_gpa": 140.577, "shear_modulus_gpa": 54.767, "failures": [], "structure_from_the_learned_potential": {"cubic_cell_side_angstrom": 10.808, "positions_angstrom": {"Hf": [[5.295, 0.972, 0.471], [5.6, 2.205, 6.707], [10.18, 10.246, 3.748], [0.46, 3.331, 2.873], [0.947, 10.177, 6.631], [10.759, 7.088, 8.658], [6.282, 3.734, 9.95], [7.295, 5.201, 7.042], [3.271, 6.142, 9.244], [10.359, 5.337, 5.928], [2.575, 6.7, 5.927], [8.714, 1.319, 1.314], [7.062, 9.075, 9.786], [4.878, 5.405, 4.179], [1.361, 0.903, 0.767], [9.947, 10.214, 9.601], [8.273, 4.673, 2.489], [8.44, 6.246, 10.609]], "O": [[7.232, 9.219, 5.395], [2.404, 8.799, 6.013], [0.99, 5.219, 2.455], [7.651, 2.744, 2.783], [7.072, 2.007, 0.232], [10.673, 1.054, 2.396], [1.122, 6.035, 7.356], [7.794, 1.774, 7.227], [6.188, 3.753, 7.926], [3.456, 8.824, 1.732], [5.052, 1.963, 9.533], [1.738, 2.892, 1.319], [3.052, 9.839, 8.508], [8.22, 10.01, 8.373], [5.87, 8.715, 8.223], [3.256, 0.353, 10.74], [8.373, 10.367, 0.156], [3.381, 4.846, 5.674], [10.311, 5.624, 10.015], [0.237, 9.003, 8.186], [5.578, 9.808, 0.131], [4.897, 0.395, 7.324], [9.145, 6.111, 4.362], [9.724, 3.326, 9.043], [4.417, 6.013, 1.972], [10.268, 1.203, 10.691], [3.753, 2.881, 7.567], [9.215, 8.457, 3.43], [3.821, 7.101, 4.367], [4.359, 2.675, 1.206], [9.669, 3.785, 3.963], [6.738, 5.755, 3.262], [6.427, 6.459, 5.769], [1.621, 2.072, 9.699], [8.263, 0.14, 2.99], [9.273, 6.271, 1.687], [0.513, 3.57, 6.451], [9.949, 9.641, 5.736], [0.827, 6.516, 4.838], [9.489, 1.264, 5.312], [1.228, 10.595, 4.634], [5.315, 0.739, 2.546], [6.88, 7.496, 0.251], [4.196, 2.047, 5.124], [3.787, 7.032, 7.527], [0.866, 8.726, 2.938], [9.262, 6.356, 7.245], [1.827, 2.571, 4.111], [6.332, 8.456, 2.973], [0.909, 9.841, 10.795], [6.729, 0.978, 5.216], [1.75, 7.422, 9.693], [10.307, 0.542, 7.867], [6.333, 3.759, 5.363], [4.172, 7.49, 10.353], [2.077, 4.818, 10.336], [7.377, 4.673, 0.671], [9.813, 3.409, 1.268], [3.821, 4.02, 3.202], [7.346, 5.494, 9.066], [1.978, 1.099, 6.971], [9.148, 8.041, 9.777], [4.618, 4.806, 10.243], [2.564, 0.409, 2.506], [8.753, 3.997, 6.298], [4.467, 9.87, 4.746]], "Zr": [[7.596, 7.468, 4.314], [8.02, 2.581, 4.752], [9.809, 2.418, 7.366], [4.433, 9.277, 7.028], [2.814, 9.07, 10.463], [6.293, 10.349, 3.819], [2.704, 9.487, 3.673], [10.706, 6.953, 3.049], [8.285, 10.64, 6.491], [3.374, 4.42, 1.14], [0.297, 3.669, 10.409], [5.181, 7.737, 1.413], [3.704, 1.984, 3.191], [3.226, 1.225, 8.715], [2.464, 2.945, 6.016]]}}, "structure_relaxed_by_dft": {"cubic_cell_side_angstrom": 10.775, "positions_angstrom": {"Hf": [[5.27, 0.973, 0.468], [5.589, 2.192, 6.71], [10.171, 10.213, 3.751], [0.443, 3.284, 2.878], [0.957, 10.155, 6.629], [10.712, 7.063, 8.623], [6.261, 3.726, 9.921], [7.261, 5.2, 7.017], [3.272, 6.107, 9.21], [10.313, 5.319, 5.89], [2.549, 6.687, 5.897], [8.688, 1.328, 1.319], [7.049, 9.051, 9.768], [4.86, 5.416, 4.16], [1.376, 0.893, 0.771], [9.931, 10.191, 9.588], [8.245, 4.657, 2.48], [8.408, 6.223, 10.571]], "O": [[7.214, 9.178, 5.39], [2.392, 8.767, 5.972], [1.002, 5.171, 2.407], [7.622, 2.731, 2.779], [7.05, 1.998, 0.234], [10.645, 1.071, 2.412], [1.089, 6.029, 7.298], [7.769, 1.769, 7.223], [6.171, 3.75, 7.902], [3.435, 8.79, 1.717], [5.049, 1.958, 9.49], [1.699, 2.875, 1.301], [3.008, 9.808, 8.448], [8.208, 9.991, 8.372], [5.876, 8.691, 8.185], [3.252, 0.346, 10.695], [8.35, 10.342, 0.175], [3.383, 4.852, 5.648], [10.275, 5.599, 9.972], [0.241, 8.978, 8.174], [5.55, 9.771, 0.131], [4.873, 0.39, 7.309], [9.116, 6.078, 4.311], [9.67, 3.3, 9.032], [4.375, 5.998, 1.979], [10.25, 1.213, 10.679], [3.747, 2.897, 7.554], [9.196, 8.432, 3.415], [3.786, 7.122, 4.334], [4.301, 2.643, 1.195], [9.635, 3.77, 3.975], [6.707, 5.756, 3.224], [6.368, 6.436, 5.723], [1.615, 2.064, 9.656], [8.246, 0.148, 3.006], [9.248, 6.248, 1.67], [0.513, 3.57, 6.429], [9.93, 9.596, 5.734], [0.827, 6.467, 4.782], [9.468, 1.252, 5.32], [1.238, 10.572, 4.633], [5.323, 0.734, 2.532], [6.855, 7.468, 0.252], [4.2, 2.041, 5.131], [3.772, 7.021, 7.496], [0.864, 8.716, 2.919], [9.203, 6.357, 7.198], [1.839, 2.563, 4.094], [6.319, 8.441, 2.958], [0.904, 9.802, 10.771], [6.712, 0.962, 5.228], [1.745, 7.382, 9.65], [10.291, 0.539, 7.856], [6.33, 3.751, 5.344], [4.167, 7.464, 10.313], [2.063, 4.796, 10.288], [7.349, 4.654, 0.669], [9.754, 3.397, 1.285], [3.851, 3.987, 3.2], [7.316, 5.482, 9.037], [1.964, 1.124, 6.944], [9.117, 8.017, 9.75], [4.598, 4.789, 10.232], [2.566, 0.399, 2.489], [8.722, 3.987, 6.295], [4.461, 9.857, 4.738]], "Zr": [[7.573, 7.443, 4.292], [7.991, 2.563, 4.745], [9.788, 2.413, 7.346], [4.428, 9.234, 6.984], [2.806, 9.033, 10.409], [6.295, 10.323, 3.807], [2.709, 9.429, 3.671], [10.687, 6.931, 3.005], [8.262, 10.592, 6.493], [3.335, 4.412, 1.158], [0.291, 3.659, 10.391], [5.164, 7.71, 1.408], [3.711, 1.96, 3.196], [3.216, 1.224, 8.681], [2.465, 2.954, 6.001]]}}, "run_times": ["melt and quench on the learned potential PET-MAD-S 1.6, 6 runs (99 to 102 atoms): 3,356 to 3,917 s each on 4 vCPUs (Intel Xeon).", "r²SCAN+rVV10 relaxation in VASP, 6 runs (99 to 102 atoms): 248 to 521 s each on 16 vCPUs (AMD EPYC, Intel Xeon).", "r²SCAN response to a field in VASP, 4 runs (99 to 102 atoms): 916 to 1,158 s each on 16 vCPUs (Intel Xeon).", "r²SCAN+rVV10 force constants in VASP, 4 runs (99 to 102 atoms): 535 to 755 s each on 16 vCPUs (AMD EPYC, Intel Xeon).", "r²SCAN+rVV10 elastic constants in VASP, 5 runs (99 to 102 atoms): 975 to 1,605 s each on 16 vCPUs (AMD EPYC, Intel Xeon).", "HSE06 levels in VASP, 4 runs (99 to 102 atoms): 173 to 360 s each on 16 vCPUs (AMD EPYC, Intel Xeon).", "r²SCAN optical spectrum in VASP, 4 runs (99 to 102 atoms): 589 to 939 s each on 16 vCPUs (AMD EPYC, Intel Xeon).", "r²SCAN+rVV10 elastic constants in VASP, with no result: 1,509 s on 16 vCPUs (AMD EPYC)."]}